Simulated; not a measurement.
{"formula": "BaSrZrSnO6", "space_group": "F-43m", "property": "Seebeck coefficient against doping and temperature", "of": {"carriers": "holes"}, "method": {"name": "Boltzmann equation at a constant relaxation time, on r²SCAN's bands with spin–orbit coupling", "program": "The DFT code and BoltzTraP2 26.3.1", "known_error": "In our only tests with gaps over 1 eV in r²SCAN, on three oxides and TiCoSb, whose gaps reach 2.2 eV, it fell short of all 14 measured coefficients, typically by a third."}, "notes": ["BoltzTraP2 interpolated the bands from 75 k-points that symmetry leaves distinct, and misses further points near the edges by about 2 meV.", "Each mass is that of one parabolic band with as many holes and the same conductivity or Seebeck coefficient.", "While one sign of carrier conducts, the coefficient depends on how the relaxation time changes with energy, and not on its length. The second set of values has scattering in proportion to the density of states, which in doped crystals missed measurements by more, nearly always falling short, and sometimes had the wrong sign.", "Doping only moves the Fermi level in the static crystal's bands, which is crude at 10²¹ per cm³. Phonon drag and polarons are left out, and whether the crystal can be so doped or so heated isn't calculated.", "The remaining notes are on the crystal's structure and ground state.", "The gap in r²SCAN is typically 20 to 30% too narrow, by our tests."], "caution": "Some of these results are doubtful; see the notes after them.", "structure": {"cell": {"a": 8.27}, "sites": [["Ba", "4a", 0, 0, 0], ["Sr", "4b", 0.5, 0.5, 0.5], ["Zr", "4c", 0.25, 0.25, 0.25], ["Sn", "4d", 0.75, 0.75, 0.75], ["O", "24g", 0.5016, 0.25, 0.25]], "relaxed_in": "r²SCAN", "starting_structure": "a calculated one from the Materials Project"}, "values": {"net_doping_per_cm3": [1e+18, 1e+19, 1e+20, 1e+21], "seebeck_coefficient_microvolt_per_K": {"300 K": [733, 535, 339, 155], "600 K": [807, 609, 410, 214], "900 K": [840, 641, 443, 245]}, "seebeck_coefficient_with_scattering_by_density_of_states_microvolt_per_K": {"300 K": [668, 470, 279, 128], "600 K": [778, 579, 382, 196], "900 K": [818, 619, 421, 225]}, "conductivity_over_relaxation_time_1e18_per_ohm_m_s": {"300 K": [0.014, 0.14, 1.4, 14], "600 K": [0.014, 0.14, 1.4, 13], "900 K": [0.013, 0.13, 1.3, 12]}, "fermi_level_below_the_valence_band_top_eV": {"300 K": [-0.15, -0.09, -0.03, 0.05], "600 K": [-0.36, -0.24, -0.12, 0.02], "900 K": [-0.58, -0.41, -0.23, -0.03]}, "conductivity_mass_in_electron_masses": {"300 K": [2.0, 2.0, 2.0, 2.0], "600 K": [2.1, 2.1, 2.1, 2.1], "900 K": [2.2, 2.2, 2.2, 2.3]}, "seebeck_mass_in_electron_masses": {"300 K": [6.4, 6.4, 6.4, 6.4], "600 K": [5.7, 5.7, 5.7, 5.4], "900 K": [4.9, 4.9, 4.9, 4.7]}, "highest_power_factor_over_relaxation_time_1e10_W_per_m_K2_s": {"300 K": 34, "600 K": 62, "900 K": 74}, "doping_at_that_power_factor_per_cm3": {"300 K": 1e+21, "600 K": 1e+21, "900 K": 1e+21}, "seebeck_coefficient_at_that_power_factor_microvolt_per_K": {"300 K": 155, "600 K": 214, "900 K": 245}, "gap_of_these_bands_eV": 5.04}, "ground_state": {"method": "r²SCAN", "program": "dft", "energy_above_hull_meV_per_atom": 20, "magnetic_order": "none"}, "notes_on_the_results": {"notes": ["The bands have a gap of 5.04 eV, against a gap of 5.04 eV without spin–orbit coupling.", "Within 0.3 eV of their top, the valence bands have maxima at Γ (one valley, shared by 2 bands) and at Γ (one valley, 0.02 eV lower).", "The highest power factor is sought among the dopings of 10¹⁷ to 10²¹ per cm³ that give the coefficient the carriers' own sign, and leave the Fermi level within 0.5 eV of the gap. At 300, 600 and 900 K it is still rising at one of those limits."]}, "run_times": {"this_property": ["r²SCAN+SOC single point with band energies, 2 runs (10 atoms, 4×4×4 k-mesh): 21 s (bands at 16 k-points) and 35 s (bands at 20 k-points) on 4 vCPUs.", "r²SCAN+SOC single point with band energies (10 atoms, 4×4×4 k-mesh, bands at 63 k-points): 28 s on 16 vCPUs (Intel Xeon).", "BoltzTraP2, band interpolation and Boltzmann transport (10 atoms, 30 bands, 75 irreducible k-points): 18 s on 4 vCPUs (AMD EPYC).", "BoltzTraP2, band interpolation and search for valleys (10 atoms, 30 bands, 75 irreducible k-points): 6 s on 4 vCPUs (AMD EPYC).", "Together these used 13 vCPU-minutes."]}}